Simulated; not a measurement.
{"formula": "LaCuAu4In2", "space_group": "R-3m", "property": "orbital make-up of the electronic states", "method": {"name": "r²SCAN, with Löwdin's projections of the states", "program": "our DFT code", "known_error": "In our tests on 61 crystals, our DFT code and VASP agreed within 0.05 eV on a centre and 1 point on a share nine times in ten, but another choice of orbitals often changes a share by 10 to 60% of itself, and typically moves a centre by 0.1 eV, or by 0.3 for an early metal's d and 0.7 for a metal's p."}, "notes": ["Our DFT code projects the states on free atoms' orbitals, made orthogonal by Löwdin's method, and our own script averages over energy, so counts and shares are approximate.", "A shell's centre is the mean energy of the middle 80% of its filled states, over all its element's atoms, and its marks are the means around their 10% and 90% points. Its count includes its share of the bonds, so a formally empty shell has one too.", "Energies are from the Fermi level, and states are counted down to −12 eV, or −17 for La 5d, In 5s and In 5p. A shell may have gaps between its marks, so its centre is a mean and needn't be a level. Weight in a distant band can pull a mark far out, and the centre too.", "Densities of states are of both spins, and are converged to about 5%, except beside narrow peaks and in dips. Those at the Fermi level are averaged over about 0.1 eV, so beside a steep edge they take in its tail.", "The rest of the states lies in shells that aren't named, such as most elements' outer s, or in no orbital, as between the atoms. Most metals' empty p shells aren't projected on, so their neighbours' counts and shares take in part of that weight.", "The d shell of La is wide enough to take in part of the neighbours' states, so its weight in the filled states and at the Fermi level can be too high.", "The f shell of La is empty in the free atom, so its count is mixed in from other states, and its weight in the filled states and at the Fermi level depends much on the projection.", "These states are calculated without spin–orbit coupling, which would split Au 5d and In 5p."], "values": {"filled_shells": {"La 5d": {"electrons_per_atom": 2.1, "centre_eV": -2.5, "lower_mark_eV": -6.0, "upper_mark_eV": -0.3}, "La 4f": {"electrons_per_atom": 0.2, "centre_eV": -2.09, "lower_mark_eV": -5.1, "upper_mark_eV": -0.2}, "Cu 3d": {"electrons_per_atom": 9.8, "centre_eV": -2.4, "lower_mark_eV": -4.0, "upper_mark_eV": -1.8}, "Au 5d": {"electrons_per_atom": 9.6, "centre_eV": -4.83, "lower_mark_eV": -5.9, "upper_mark_eV": -3.4}, "In 5s": {"electrons_per_atom": 1.3, "centre_eV": -5.98, "lower_mark_eV": -8.6, "upper_mark_eV": -1.2}, "In 5p": {"electrons_per_atom": 2.4, "centre_eV": -3.43, "lower_mark_eV": -6.7, "upper_mark_eV": -0.4}}, "states_at_the_fermi_level_per_eV_per_atom": 0.35, "mean_states_per_eV_per_atom_in_ranges_from_the_fermi_level": {"−1.5 to 0 eV": 0.4, "−0.3 to 0 eV": 0.37, "0 to 0.3 eV": 0.34, "0 to 1.5 eV": 0.39}, "shares_at_the_fermi_level_percent": {"In 5p": 34, "La 5d": 22, "Au 5d": 11, "In 5s": 6, "Cu 3d": 3, "La 4f": 3, "the rest": 20}, "states_at_the_fermi_level_per_eV_per_atom_of_its_element": {"La 5d": 0.61, "La 4f": 0.084, "Cu 3d": 0.095, "Au 5d": 0.077, "In 5s": 0.087, "In 5p": 0.48}}, "structure": {"cell": {"a": 4.582, "c": 27.433}, "sites": [["La", "3a", 0, 0, 0], ["Cu", "3b", 0, 0, 0.5], ["Au", "6c", 0, 0, 0.1368], ["Au", "6c", 0, 0, 0.3976], ["In", "6c", 0, 0, 0.2399]], "relaxed_in": "r²SCAN", "starting_structure": "a calculated one from the Alexandria database"}, "ground_state": {"method": "r²SCAN", "program": "our DFT code", "energy_above_hull_meV_per_atom": 62, "magnetic_order": "none"}, "notes_on_the_results": {"notes": ["Within 1.5 eV of the Fermi level the density of states, per eV and atom and averaged over about 0.1 eV, is highest (0.54) at the lower end of that range. Within 1.5 eV of the Fermi level it is lowest (0.31) at −0.75 eV."]}, "run_times": {"this_property": ["Our DFT code, r²SCAN single point with density of states (8 atoms, 9×9×9 k-mesh, 17×17×17 k-mesh for the density of states): 48 s on 16 vCPUs (AMD EPYC)."]}}